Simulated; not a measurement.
{"material": "amorphous SiO₂/largely crystalline HfO₂ with an oxide layer of 50% Ga and 50% Ta", "family": "dipole layers between amorphous silica and largely crystalline hafnia", "design": {"dopant": "Ta", "codopant": "Ga", "share": 50}, "added_cations_1e14_per_cm2": {"Ga": 3.63, "Ta": 3.63}, "method": "Learned potentials made this structure. NEP89 quenched the two films, and PET-MAD relaxed them, and then, with every mass set to 25 u, melted the middle of the stack at 5000 K, held it at 3200 K for 4.5 ps, cooled it to 1400 K in 9 ps and then to 100 K, and relaxed it. r²SCAN at 500 eV (PAW, Γ point, dipole correction) then relaxed it for up to 12 steps, towards 0.12 eV/Å. Atoms tagged 0 stayed where the potentials put them, and those tagged 2 moved as one body. The undoped stacks' and crystalline oxides' values were calculated beforehand in the DFT code, with the same PAW files. A threshold shift is the vacuum step of a blank, which is the same stack with a layer of HfO₂, less this stack's.", "check_against_measurements": "This method missed its check: for six elements, differences between mean shifts were 0.32 V off, where 0.25 was allowed and predicting no change gives 0.44. That supports a large change's direction, and not its size. The other quantities are unchecked. No measured shift was compared for Ga.", "limits": "There is no silicon channel, gate metal or fixed charge, and the layer was put at the interface by hand. The potentials have no explicit long-range electrostatics. PET-MAD's energies favour large dipoles more than r²SCAN's do, so it probably exaggerates differences between layers. The slab's free faces can set its gap. The melt's height is fixed by an assumed volume for each oxide, which the added thickness mostly repeats.", "note": "This is one small glass. Its step scatters from glass to glass by 0.6 to 1.2 V, depending on the layer, so only the mean of many is a prediction. A state's shares are as the DFT code divides it among the atoms, and another division would give other shares.", "zero_of_the_shifts": "The blank only adds HfO₂ to HfO₂, which should shift nothing, yet its vacuum step lies 0.26 ± 0.05 V from that of the stack with no layer, for an unknown cause. So the zero of these shifts is unsure by about that much, and those from the blank were mostly more negative than the measured ones.", "threshold_shift_of_all_cells_V": {"mean": 0.022, "standard_error": 0.058, "cells": 127, "mean_from_the_stack_with_no_layer": 0.29}, "r2SCAN": {"vacuum_step_hafnia_less_silica_eV": -2.103, "slab_gap_eV": 3.774, "highest_filled_state_shares": {"O": 0.96, "Si": 0.01, "Hf": 0.01, "Ta": 0.02, "Ga": 0.01}, "lowest_empty_state_shares": {"O": 0.43, "Si": 0.0, "Hf": 0.55, "Ta": 0.02, "Ga": 0.01}, "threshold_shift_V": 0.463, "largest_force_left_eV_per_angstrom": 0.533, "dopants": {"Ga": {"effective_coordination_number": 4.28, "oxygen_bond_angstrom": 1.886, "share_of_its_oxygens_on_Si": 0.08, "share_of_its_oxygens_on_Hf": 0.85}, "Ta": {"effective_coordination_number": 5.2, "oxygen_bond_angstrom": 1.963, "share_of_its_oxygens_on_Si": 0.38, "share_of_its_oxygens_on_Hf": 0.57}}, "Si_O_Si_bridges": 42, "oxygens_on_one_Si": 12, "O_O_bonds": 0}, "HSE06_on_that_structure": {"vacuum_step_hafnia_less_silica_eV": -2.259, "slab_gap_eV": 4.826}, "structure_from_the_learned_potentials": {"cell_angstrom": [10.5, 10.5, 29.0], "elements": "O O Si O Si O Si O O O O Si O Si O O Si O O O O O O Si O O O O Si O O O Si Si Si O O Si O O Si O Si O O Si Si O O Si O Si Si O Si Si O O O O O O O O O O O Si O O Si Si O O Hf Hf O O O Hf Hf O O O O Hf Hf O Hf O Hf Hf O O O O O O O Hf Hf O O O O O O O O O Hf Hf O O O Hf Hf O O Hf O Hf O O O O Hf O Hf Hf O Hf Hf O O O O O Hf O Hf O O O Ta Ta O Ga O O Ga O O O O O O O O Ta O O Ga O O O Ga Ta", "tags": "000011001110110101010000001100001000010110110011101011110100011001001010111221221112122122212111212211112111122112121222212221112221122212121221111111111111111111111111", "positions_angstrom": [[2.664, 7.051, 7.462], [5.564, 3.476, 7.933], [6.219, 0.589, 6.963], [2.446, 10.055, 8.873], [2.168, 3.774, 13.874], [1.699, 2.689, 14.976], [6.163, 3.412, 6.432], [1.375, 8.033, 5.429], [3.907, 1.495, 11.855], [6.689, 6.715, 10.06], [9.845, 8.477, 11.648], [8.824, 4.387, 7.25], [5.2, 5.994, 12.088], [4.36, 0.982, 16.344], [7.292, 1.156, 8.075], [0.452, 5.799, 11.347], [5.41, 6.345, 5.939], [4.079, 7.024, 9.843], [6.736, 7.254, 5.63], [0.205, 10.288, 9.976], [0.376, 8.959, 7.68], [8.032, 5.595, 7.93], [9.531, 3.603, 8.491], [0.558, 3.048, 8.513], [3.46, 4.846, 8.511], [6.916, 9.828, 6.228], [5.934, 3.051, 12.595], [5.716, 0.476, 10.288], [0.179, 8.973, 6.082], [4.008, 6.889, 5.245], [3.392, 2.081, 8.533], [5.607, 4.732, 5.615], [0.384, 4.159, 11.333], [7.649, 8.38, 6.42], [3.836, 6.4, 8.389], [9.908, 4.815, 6.11], [5.872, 1.86, 5.966], [8.708, 2.182, 11.978], [5.21, 6.528, 7.538], [1.208, 7.883, 9.925], [9.522, 9.982, 11.028], [7.77, 8.082, 8.031], [5.339, 7.095, 10.883], [9.283, 6.824, 9.741], [9.162, 8.438, 5.783], [3.307, 0.58, 7.911], [7.88, 6.801, 8.985], [9.523, 0.737, 12.057], [8.137, 10.0, 10.166], [0.934, 4.253, 6.004], [1.103, 3.713, 12.706], [4.21, 3.451, 8.797], [7.202, 0.792, 9.735], [3.59, 3.88, 12.925], [1.077, 9.272, 9.088], [4.542, 2.958, 11.843], [0.987, 2.714, 5.383], [4.568, 3.575, 10.373], [1.383, 4.032, 7.534], [1.86, 5.415, 5.371], [4.829, 0.07, 7.659], [1.058, 3.373, 10.041], [8.296, 2.442, 13.522], [2.594, 0.757, 6.456], [7.766, 3.491, 6.451], [4.985, 10.02, 15.985], [0.278, 0.039, 5.575], [2.464, 6.873, 5.842], [3.576, 9.905, 13.198], [0.528, 1.597, 7.764], [10.46, 7.228, 10.738], [1.073, 1.298, 6.234], [3.287, 7.209, 13.365], [9.448, 8.367, 17.353], [8.172, 5.641, 19.799], [2.529, 8.71, 23.334], [1.059, 8.713, 21.941], [7.41, 0.722, 15.955], [9.03, 8.721, 21.734], [2.531, 1.708, 23.334], [2.963, 8.592, 19.713], [3.606, 10.467, 19.82], [10.309, 6.782, 20.095], [1.384, 10.461, 23.755], [6.614, 7.352, 16.983], [2.53, 5.206, 23.332], [10.447, 3.459, 22.219], [10.114, 2.794, 17.131], [7.784, 5.211, 23.318], [3.828, 6.958, 23.704], [5.193, 6.96, 22.228], [3.44, 1.933, 19.5], [3.827, 10.459, 23.709], [4.967, 3.263, 20.116], [1.37, 5.575, 17.291], [2.594, 5.081, 14.695], [9.03, 1.71, 21.736], [10.268, 0.009, 20.181], [1.062, 5.208, 21.936], [5.191, 10.46, 22.231], [4.344, 5.114, 19.582], [9.382, 5.133, 18.379], [6.432, 10.09, 18.823], [6.494, 5.244, 18.792], [3.776, 8.714, 21.748], [4.816, 2.044, 15.253], [2.625, 6.449, 19.337], [0.002, 3.546, 20.126], [2.602, 3.872, 19.448], [6.305, 8.711, 21.935], [5.194, 3.459, 22.228], [6.548, 2.655, 14.426], [8.034, 2.535, 19.071], [6.308, 1.708, 21.942], [4.248, 5.132, 17.572], [10.449, 6.96, 22.217], [6.074, 8.194, 18.705], [9.08, 6.963, 23.687], [6.637, 10.458, 23.753], [7.782, 8.711, 23.32], [9.033, 5.212, 21.733], [6.058, 5.364, 16.587], [1.383, 3.46, 23.755], [9.079, 10.463, 23.697], [3.78, 1.707, 21.748], [1.231, 8.758, 18.92], [3.82, 8.644, 14.675], [8.922, 0.317, 18.083], [7.785, 1.709, 23.324], [10.445, 10.463, 22.221], [3.828, 3.456, 23.704], [9.792, 8.717, 19.316], [9.899, 1.789, 19.288], [6.308, 5.211, 21.934], [6.638, 3.464, 23.749], [1.386, 6.957, 23.75], [4.036, 8.108, 18.044], [9.078, 3.462, 23.69], [0.968, 5.162, 19.203], [3.779, 5.206, 21.748], [7.009, 1.315, 17.919], [1.061, 1.711, 21.939], [6.639, 6.962, 23.748], [2.293, 8.002, 15.97], [2.908, 6.659, 17.042], [1.133, 1.673, 16.473], [6.294, 0.409, 13.358], [8.797, 4.072, 16.958], [4.799, 1.609, 17.846], [5.343, 8.608, 11.44], [9.062, 10.091, 16.346], [5.699, 8.274, 14.217], [9.416, 3.57, 11.506], [8.228, 5.591, 15.972], [7.732, 2.001, 10.674], [4.411, 6.57, 15.653], [5.063, 7.073, 20.154], [0.129, 0.327, 15.8], [5.784, 4.671, 14.697], [5.011, 10.392, 12.061], [1.471, 1.646, 18.453], [7.868, 7.574, 19.527], [6.611, 9.737, 14.833], [7.088, 3.354, 16.591], [2.783, 0.711, 16.412], [8.282, 8.882, 15.138], [8.374, 7.384, 16.234], [4.277, 5.718, 13.757]]}, "structure_after_r2SCAN": {"cell_angstrom": [10.5, 10.5, 29.0], "elements": "O O Si O Si O Si O O O O Si O Si O O Si O O O O O O Si O O O O Si O O O Si Si Si O O Si O O Si O Si O O Si Si O O Si O Si Si O Si Si O O O O O O O O O O O Si O O Si Si O O Hf Hf O O O Hf Hf O O O O Hf Hf O Hf O Hf Hf O O O O O O O Hf Hf O O O O O O O O O Hf Hf O O O Hf Hf O O Hf O Hf O O O O Hf O Hf Hf O Hf Hf O O O O O Hf O Hf O O O Ta Ta O Ga O O Ga O O O O O O O O Ta O O Ga O O O Ga Ta", "tags": "000011001110110101010000001100001000010110110011101011110100011001001010111221221112122122212111212211112111122112121222212221112221122212121221111111111111111111111111", "positions_angstrom": [[2.664, 7.051, 7.462], [5.564, 3.476, 7.933], [6.219, 0.589, 6.963], [2.446, 10.055, 8.873], [2.291, 3.589, 13.854], [1.852, 2.303, 14.771], [6.163, 3.412, 6.432], [1.375, 8.033, 5.429], [3.57, 1.302, 11.651], [6.743, 6.76, 10.03], [9.849, 8.446, 11.643], [8.824, 4.387, 7.25], [5.287, 5.913, 11.918], [4.3, 0.38, 16.042], [7.292, 1.156, 8.075], [0.451, 5.789, 11.347], [5.41, 6.345, 5.939], [4.076, 7.035, 9.829], [6.736, 7.254, 5.63], [0.192, 10.264, 9.954], [0.376, 8.959, 7.68], [8.032, 5.595, 7.93], [9.531, 3.603, 8.491], [0.558, 3.048, 8.513], [3.46, 4.846, 8.511], [6.916, 9.828, 6.228], [5.737, 2.316, 12.468], [5.729, 0.485, 10.264], [0.179, 8.973, 6.082], [4.008, 6.889, 5.245], [3.392, 2.081, 8.533], [5.607, 4.732, 5.615], [0.428, 4.155, 11.358], [7.649, 8.38, 6.42], [3.836, 6.4, 8.389], [9.908, 4.815, 6.11], [5.872, 1.86, 5.966], [8.757, 2.13, 11.927], [5.21, 6.528, 7.538], [1.241, 7.88, 9.927], [9.526, 9.941, 11.005], [7.77, 8.082, 8.031], [5.374, 7.095, 10.798], [9.34, 6.825, 9.697], [9.162, 8.438, 5.783], [3.307, 0.58, 7.911], [7.93, 6.806, 8.962], [9.559, 0.692, 12.036], [8.129, 9.97, 10.166], [0.934, 4.253, 6.004], [1.152, 3.789, 12.762], [4.21, 3.451, 8.797], [7.224, 0.773, 9.714], [3.638, 3.749, 12.852], [1.084, 9.262, 9.079], [4.358, 2.707, 11.744], [0.987, 2.714, 5.383], [4.559, 3.496, 10.374], [1.383, 4.032, 7.534], [1.86, 5.415, 5.371], [4.829, 0.07, 7.659], [1.07, 3.365, 10.052], [8.256, 2.322, 13.451], [2.594, 0.757, 6.456], [7.766, 3.491, 6.451], [5.031, 9.437, 15.707], [0.278, 0.039, 5.575], [2.464, 6.873, 5.842], [3.569, 9.652, 13.151], [0.528, 1.597, 7.764], [10.491, 7.217, 10.725], [1.073, 1.298, 6.234], [3.059, 6.791, 13.314], [9.536, 7.795, 16.911], [8.199, 5.09, 19.481], [2.542, 8.108, 22.998], [1.072, 8.111, 21.604], [7.41, 0.152, 15.698], [9.043, 8.12, 21.397], [2.544, 1.106, 22.997], [2.985, 7.99, 19.34], [3.492, 9.894, 19.521], [10.311, 6.162, 19.745], [1.397, 9.86, 23.418], [6.722, 6.796, 16.7], [2.543, 4.604, 22.995], [10.46, 2.858, 21.882], [10.083, 2.139, 16.796], [7.797, 4.61, 22.982], [3.841, 6.357, 23.367], [5.206, 6.359, 21.892], [3.429, 1.351, 19.193], [3.84, 9.858, 23.373], [4.988, 2.659, 19.772], [1.268, 4.752, 16.943], [2.783, 4.752, 14.855], [9.043, 1.109, 21.4], [10.289, -0.576, 19.838], [1.075, 4.607, 21.599], [5.204, 9.859, 21.894], [4.336, 4.508, 19.247], [9.346, 4.468, 18.064], [6.406, 9.497, 18.599], [6.489, 4.711, 18.515], [3.789, 8.113, 21.412], [4.715, 1.533, 15.041], [2.615, 5.815, 18.825], [0.0, 2.898, 19.792], [2.58, 3.266, 19.214], [6.319, 8.11, 21.598], [5.207, 2.858, 21.891], [6.495, 2.145, 14.304], [8.02, 1.833, 18.779], [6.321, 1.107, 21.605], [4.255, 4.411, 17.247], [10.462, 6.359, 21.88], [6.068, 7.601, 18.394], [9.094, 6.362, 23.35], [6.65, 9.857, 23.416], [7.796, 8.11, 22.983], [9.047, 4.611, 21.397], [6.085, 4.818, 16.362], [1.396, 2.859, 23.418], [9.092, 9.862, 23.36], [3.793, 1.106, 21.411], [1.231, 8.134, 18.593], [3.55, 8.3, 14.571], [8.936, -0.38, 17.759], [7.798, 1.108, 22.988], [10.458, 9.862, 21.885], [3.841, 2.854, 23.367], [9.805, 8.167, 18.901], [9.891, 1.174, 18.914], [6.321, 4.61, 21.597], [6.652, 2.862, 23.413], [1.399, 6.356, 23.413], [4.112, 7.602, 17.75], [9.091, 2.86, 23.353], [0.935, 4.525, 18.873], [3.793, 4.605, 21.411], [6.973, 0.665, 17.632], [1.075, 1.11, 21.602], [6.652, 6.361, 23.411], [2.174, 7.375, 15.848], [2.819, 5.845, 16.638], [1.154, 1.103, 16.077], [6.293, -0.064, 13.281], [8.834, 3.48, 16.567], [4.719, 0.951, 17.547], [5.313, 8.6, 11.372], [9.033, 9.534, 15.952], [5.411, 7.574, 13.945], [9.476, 3.534, 11.562], [8.269, 4.996, 15.634], [7.804, 1.99, 10.614], [4.526, 6.185, 15.595], [5.03, 6.457, 19.832], [0.068, -0.167, 15.351], [5.782, 4.211, 14.45], [4.915, 10.36, 11.957], [1.536, 1.062, 18.004], [7.922, 7.01, 19.18], [6.504, 9.036, 14.512], [7.065, 2.807, 16.349], [2.747, -0.071, 15.91], [8.178, 8.282, 14.782], [8.432, 6.78, 15.887], [4.521, 5.687, 13.631]]}, "run_times": ["melt and quench of 2 cells with the learned potential PET-MAD, 64 runs (168 atoms): 1,980 to 5,431 s each on 4 vCPUs (AMD EPYC, Intel Xeon).", "r²SCAN relaxation, 128 runs (168 atoms): 87 to 1,129 s each on 16 vCPUs (AMD EPYC, Intel Xeon).", "HSE06 single point, 4 runs (168 atoms): 411 to 964 s each on 16 vCPUs (AMD EPYC, Intel Xeon)."]}